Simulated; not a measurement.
{"material": "amorphous Si₇₂Ge₂₀Ti₈ oxide", "family": "silicate glasses and oxynitrides", "design": {"base": "Si", "second": "Ge", "second_percent": 20, "third": "Ti", "third_percent": 8, "fourth": null, "fourth_percent": 0, "nitrogen": 0}, "nominal_atomic_percent": {"Ge": 6.67, "O": 66.67, "Si": 24.0, "Ti": 2.67}, "method": "One cell of this glass, which learned potentials quenched from the melt and DFT then relaxed. One cell's values scatter about the glass's. Springs kept the hot anions from pairing. So fast a quench leaves more disorder than a real glass has, and the composition may really crystallise or unmix. VASP then calculated the cells in r²SCAN+rVV10 at one k-point, without spin. A cell counts as relaxed if no force is over 0.15 eV/Å. A learned potential proposes how the ions follow a strain or a field, and directions in which it slides are pinned. That can leave one cell's modulus a fifth too high. The moduli are Voigt's averages, an upper bound. Neighbours are counted within 1.32 times the cation's usual distance to its three nearest anions, and their means are over the cations. The mean bond length averages each kind of bond's median. The formation energy is from the elements' crystals and molecules, whose runs had their own cutoff and k-meshes, with no correction. The electrons' responses are plain r²SCAN's. The spectrum is of independent electrons on a finer mesh, with the empty bands raised by HSE06's shift. Tauc's line is fitted where α is 30,000 to 100,000 per cm, and no gap is given where it ends well below the cells' lowest transitions. The index is at 633 nm, from ε∞ in a finite field, with that spectrum's dispersion.", "check_against_measurements": {"summary": "Against measurements on dense films and bulk glasses of oxides and oxynitrides, this method's mean error, and its root-mean-square error in a change, were: density 1% low and 5% (45 cases); Young's modulus 18% low and 21% (29 cases); index 1% high and 3% (34 cases); dielectric constant κ 3% low and 37% (76 cases); Tauc gap 13% low and 23% (31 cases, and 1 with no value). Over amorphous materials of all sorts, they were 1% high and 2% for 50 bond lengths, and 1% high and 13% for 53 coordination numbers. No formation energy or thermal conductivity was compared.", "properties": {"density": {"bar": "met", "least_change_taken_as_resolved": "12%"}, "Young's modulus": {"bar": "missed, with an error in a change of 21% (23% among films), against a bar of 11% and 64% for predicting no change", "least_change_taken_as_resolved": "26%"}, "refractive index": {"bar": "missed, with an error in a change of 4.1% among films, against a bar of 3.5% and 19% for predicting no change", "least_change_taken_as_resolved": "7%"}, "dielectric constant κ": {"bar": "missed, with an error in a change of 37% (45% among films), against a bar of 15% and 90% for predicting no change", "least_change_taken_as_resolved": "57%"}, "Tauc gap": {"bar": "missed, with an error in a change of 23%, against a bar of 9% and 39% for predicting no change", "least_change_taken_as_resolved": "26%"}, "mean bond length": {"bar": "missed, with an error in a change of 2.7% among films, against a bar of 2% and 22% for predicting no change", "least_change_taken_as_resolved": "4%"}, "mean coordination number": {"bar": "missed, with an error in a change of 13% (15% among films), against a bar of 10% and 69% for predicting no change", "least_change_taken_as_resolved": "17%"}}}, "atoms_in_the_cell": {"Ge": 7, "O": 66, "Si": 24, "Ti": 2}, "density_g_per_cm3": 2.416, "youngs_modulus_gpa": 52.845, "mean_coordination": 4.0, "mean_bond_length_angstrom": 1.656, "formation_energy_ev_per_atom": -2.743, "bulk_modulus_gpa": 29.013, "shear_modulus_gpa": 22.085, "failures": [], "structure_from_the_learned_potential": {"cubic_cell_side_angstrom": 11.691, "positions_angstrom": {"Ge": [[5.056, 3.194, 5.387], [6.76, 7.99, 1.242], [2.692, 4.882, 1.409], [8.244, 7.958, 6.535], [2.971, 2.372, 3.295], [10.254, 1.81, 3.302], [4.449, 4.473, 7.552]], "O": [[3.132, 4.715, 8.691], [8.086, 2.883, 0.101], [10.918, 0.664, 2.17], [7.881, 6.121, 9.4], [6.789, 9.508, 0.388], [6.577, 3.334, 4.506], [7.432, 0.377, 0.648], [5.063, 2.828, 7.144], [11.217, 8.917, 0.544], [3.69, 9.689, 0.905], [10.827, 9.347, 9.679], [0.997, 4.505, 1.224], [6.322, 2.337, 1.981], [9.752, 2.248, 7.292], [9.513, 8.549, 7.562], [4.583, 10.074, 7.669], [11.587, 10.22, 7.363], [9.226, 10.392, 11.508], [6.879, 6.707, 0.085], [4.236, 4.749, 5.786], [0.837, 9.919, 2.676], [3.264, 10.121, 10.034], [0.196, 7.318, 2.41], [4.48, 0.571, 9.144], [5.604, 10.52, 5.255], [5.808, 2.001, 11.046], [7.876, 1.535, 8.912], [1.496, 10.971, 0.238], [10.093, 9.224, 2.963], [3.82, 0.439, 11.658], [0.541, 5.472, 4.256], [9.308, 11.075, 8.364], [6.893, 0.777, 4.075], [7.175, 10.931, 9.946], [3.478, 2.7, 10.266], [2.272, 11.333, 7.964], [3.524, 9.455, 3.546], [6.731, 8.759, 6.854], [1.606, 10.766, 5.5], [8.047, 7.763, 2.387], [5.287, 8.07, 2.157], [9.126, 7.831, 10.982], [2.24, 0.877, 2.769], [7.921, 6.288, 6.805], [10.365, 1.188, 4.939], [11.492, 3.452, 5.825], [3.285, 5.1, 11.441], [2.599, 6.177, 2.589], [5.499, 10.731, 2.617], [1.152, 1.95, 0.523], [1.583, 7.831, 4.509], [7.751, 3.935, 7.801], [6.89, 11.349, 7.364], [9.506, 3.473, 9.623], [9.109, 5.28, 11.534], [7.747, 10.052, 3.759], [1.179, 3.887, 10.386], [3.547, 3.477, 2.045], [1.918, 3.258, 4.344], [5.69, 5.531, 8.159], [8.653, 2.413, 3.04], [4.26, 1.979, 4.402], [11.223, 3.259, 3.211], [0.411, 1.075, 6.881], [8.84, 7.981, 4.911], [10.662, 3.233, 0.202]], "Si": [[7.305, 5.466, 8.047], [3.04, 10.704, 11.533], [8.249, 6.486, 10.914], [7.649, 10.725, 11.483], [0.437, 3.88, 4.399], [7.093, 2.228, 3.413], [1.041, 11.278, 6.929], [2.783, 4.139, 10.183], [4.501, 9.496, 2.271], [8.662, 8.755, 3.515], [4.406, 1.428, 10.521], [6.419, 10.953, 3.927], [6.9, 1.901, 0.527], [8.728, 2.8, 8.387], [5.942, 10.172, 6.795], [11.414, 8.834, 2.132], [7.818, 11.644, 8.642], [10.111, 9.104, 11.096], [10.298, 9.802, 8.219], [10.932, 1.985, 6.244], [1.26, 6.649, 3.432], [3.657, 10.937, 8.679], [0.552, 3.395, 0.127], [9.309, 3.717, 11.204]], "Ti": [[1.881, 9.578, 4.171], [0.953, 0.473, 1.523]]}}, "structure_relaxed_by_dft": {"cubic_cell_side_angstrom": 11.707, "positions_angstrom": {"Ge": [[5.056, 3.18, 5.401], [6.767, 8.014, 1.238], [2.712, 4.872, 1.427], [8.255, 7.977, 6.539], [2.977, 2.345, 3.3], [10.263, 1.794, 3.304], [4.447, 4.468, 7.568]], "O": [[3.145, 4.715, 8.725], [8.096, 2.891, 0.107], [10.93, 0.632, 2.186], [7.874, 6.145, 9.412], [6.782, 9.532, 0.378], [6.573, 3.338, 4.509], [7.441, 0.383, 0.651], [5.073, 2.819, 7.164], [11.223, 8.933, 0.543], [3.688, 9.704, 0.909], [10.822, 9.365, 9.691], [1.013, 4.493, 1.265], [6.328, 2.341, 1.987], [9.773, 2.263, 7.307], [9.536, 8.583, 7.543], [4.591, 10.1, 7.672], [11.609, 10.255, 7.385], [9.23, 10.407, 11.535], [6.883, 6.722, 0.087], [4.225, 4.737, 5.797], [0.853, 9.921, 2.668], [3.265, 10.141, 10.043], [0.218, 7.32, 2.385], [4.487, 0.574, 9.163], [5.636, 10.514, 5.252], [5.813, 2.004, 11.066], [7.886, 1.544, 8.915], [1.491, 10.978, 0.233], [10.134, 9.222, 2.986], [3.823, 0.433, 11.677], [0.551, 5.466, 4.229], [9.313, 11.097, 8.369], [6.894, 0.785, 4.086], [7.187, 10.955, 9.956], [3.472, 2.693, 10.294], [2.283, 11.36, 7.963], [3.53, 9.476, 3.554], [6.748, 8.779, 6.89], [1.591, 10.797, 5.496], [8.071, 7.802, 2.367], [5.299, 8.097, 2.165], [9.127, 7.847, 11.005], [2.24, 0.845, 2.776], [7.935, 6.305, 6.816], [10.364, 1.188, 4.952], [11.503, 3.454, 5.809], [3.302, 5.091, 11.474], [2.622, 6.181, 2.599], [5.501, 10.76, 2.615], [1.142, 1.945, 0.549], [1.579, 7.852, 4.496], [7.77, 3.95, 7.822], [6.898, 11.373, 7.364], [9.523, 3.464, 9.651], [9.112, 5.29, 11.54], [7.774, 10.09, 3.725], [1.183, 3.892, 10.433], [3.558, 3.454, 2.053], [1.922, 3.245, 4.337], [5.698, 5.53, 8.152], [8.664, 2.408, 3.042], [4.261, 1.953, 4.421], [11.247, 3.232, 3.199], [0.415, 1.088, 6.884], [8.824, 8.005, 4.907], [10.675, 3.254, 0.225]], "Si": [[7.315, 5.481, 8.055], [3.038, 10.715, 11.547], [8.251, 6.5, 10.927], [7.653, 10.748, 11.497], [0.441, 3.874, 4.383], [7.1, 2.235, 3.418], [1.047, 11.307, 6.935], [2.788, 4.138, 10.215], [4.505, 9.519, 2.275], [8.681, 8.781, 3.507], [4.41, 1.428, 10.543], [6.435, 10.973, 3.92], [6.908, 1.908, 0.532], [8.745, 2.809, 8.402], [5.954, 10.189, 6.8], [11.44, 8.838, 2.128], [7.822, 11.669, 8.646], [10.114, 9.12, 11.112], [10.311, 9.828, 8.226], [10.943, 1.994, 6.251], [1.271, 6.655, 3.424], [3.664, 10.959, 8.687], [0.552, 3.398, 0.158], [9.322, 3.724, 11.23]], "Ti": [[1.883, 9.599, 4.173], [0.95, 0.456, 1.529]]}}, "run_times": ["melt and quench on the learned potential PET-MAD-S 1.6 (with VASP's single points, to correct its pressure), 6 runs (99 to 102 atoms): 6,720 to 11,714 s each on 4 vCPUs (AMD EPYC).", "r²SCAN+rVV10 relaxation in VASP, 6 runs (99 to 102 atoms): 489 to 1,484 s each on 16 vCPUs (AMD EPYC, Intel Xeon).", "r²SCAN response to a field in VASP, 4 runs (99 to 102 atoms): 1,122 to 2,566 s each on 16 vCPUs (AMD EPYC, Intel Xeon).", "r²SCAN+rVV10 force constants in VASP, 4 runs (99 to 102 atoms): 1,642 to 1,954 s each on 16 vCPUs (AMD EPYC).", "r²SCAN+rVV10 elastic constants in VASP, 6 runs (99 to 102 atoms): 1,732 to 3,166 s each on 16 vCPUs (AMD EPYC, Intel Xeon).", "HSE06 levels in VASP, 4 runs (99 to 102 atoms): 143 to 219 s each on 16 vCPUs (AMD EPYC, Intel Xeon).", "r²SCAN optical spectrum in VASP, 4 runs (99 to 102 atoms): 620 to 1,617 s each on 16 vCPUs (AMD EPYC, Intel Xeon)."]}